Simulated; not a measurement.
{"formula": "LaMo6Se8", "space_group": "R-3", "property": "magnetic ground state among collinear orders", "method": {"name": "r²SCAN", "program": "dft", "known_error": "On metals with no moment on V to Ni or in an f shell in our tests, it told rightly whether a magnet has a net moment or is an antiferromagnet in 4 of 7, gave moments to 7 of 18 that have no magnetic order, and made weak magnets' moments several times too large. Its competing phases and elements may have used one too. Put on one zero, their energies agreed within 0.13 meV per atom in nine of ten, but about one magnetic run in fifty ended in another state."}, "notes": ["The moments are spins alone, and a site's is that within a sphere whose radius is about 0.4 of its atom's shortest bond.", "No start had opposed spins."], "caution": "Some of these results are doubtful; see the notes after them.", "values": {"magnetic_order": "ferromagnetic", "kind_of_order_is_decided_in_this_method": false, "net_moment_μB_per_formula_unit": 0.68, "magnetisation_T": 0.025, "site_moments_μB": {"Mo": 0.06}, "spin_polarisation_at_fermi_level_percent": -14, "list_of_orders": [{"order": "parallel spins", "energy_meV_per_magnetic_atom": 0}, {"order": "no moments", "energy_meV_per_magnetic_atom": 0.6}]}, "structure": {"cell": {"a": 9.575, "c": 12.071}, "sites": [["La", "3a", 0, 0, 0], ["Mo", "18f", 0.0149, 0.1671, 0.4086], ["Se", "6c", 0, 0, 0.2431], ["Se", "18f", 0.0001, 0.6285, 0.7491]], "relaxed_in": "r²SCAN", "starting_structure": "a calculated one from the Materials Project"}, "ground_state": {"method": "r²SCAN", "program": "dft", "energy_above_hull_meV_per_atom": 0}, "notes_on_the_results": {"notes": ["By their coarse meshes of k-points, the list's energies can be several meV off.", "The polarisation is averaged over about 0.1 eV, and is negative since it favours the minority spin.", "The magnetic order is undecided, since the lowest states are too close to rank with confidence. One of them has no moments, and the values are for another. DFT often gives a metal weak moments that the real one lacks, so this one's may not be real.", "This is the lowest state found from two collinear starts. The list's distances and energies, per Mo, are from rougher runs with fewer k-points, on the structure relaxed from parallel spins. With the full k-points, and relaxed only where that promised a gain, the best other state lies 0.7 meV per Mo higher.", "The ground state's Fermi level lies about 0.2 eV below a gap of about 0.9 eV, with 1 hole between them for every 15 atoms. It isn't a half-metal: the majority spin has a gap of 1.03 eV, but the Fermi level lies 0.07 eV below it."]}}